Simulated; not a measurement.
{"formula": "Nb10Si6C", "space_group": "P-31m", "property": "electric field gradients and quadrupole couplings", "method": {"name": "r²SCAN", "program": "dft", "known_error": "In our tests on 74 crystals, 83 quadrupole couplings of various elements lay typically 10% from the measured ones, and within 25% four times in five, though small ones can be far off."}, "notes": ["The gradients are for atoms at rest. Vzz is the tensor's principal value of largest size. A coupling is the size of eQVzz/h, for the isotope's tabulated quadrupole moment Q (Stone, IAEA, INDC(NDS)-0833, 2021). A site's number counts its element's sites in the structure's order."], "caution": "Some of these results are doubtful; see the notes after them.", "values": {"sites": {"Nb1": {"Vzz_1e21_V_per_m2": -5.78, "asymmetry": 0.0, "Vzz_axis": "along c (towards a neighbouring Nb)", "isotope": "93Nb", "quadrupole_coupling_size_MHz": 44.7, "highest_NQR_line_MHz": 7.45}, "Nb2": {"Vzz_1e21_V_per_m2": -3.49, "asymmetry": 0.0, "Vzz_axis": "along c (towards a neighbouring Nb)", "isotope": "93Nb", "quadrupole_coupling_size_MHz": 27.0, "highest_NQR_line_MHz": 4.49}, "Nb3": {"Vzz_1e21_V_per_m2": 5.03, "asymmetry": 0.68, "Vzz_axis": "at 77° to its shortest bond (to C)", "isotope": "93Nb", "quadrupole_coupling_size_MHz": 38.9, "highest_NQR_line_MHz": 6.24}, "Si": {"Vzz_1e21_V_per_m2": 3.87, "asymmetry": 0.77}, "C": {"Vzz_1e21_V_per_m2": -0.34, "asymmetry": 0.0}}}, "structure": {"cell": {"a": 7.566, "c": 5.248}, "sites": [["Nb", "2c", "1/3", "2/3", 0], ["Nb", "2d", "1/3", "2/3", 0.5], ["Nb", "6k", 0.2415, 0, 0.2441], ["Si", "6k", 0.3998, 0, 0.7412], ["C", "1a", 0, 0, 0]], "relaxed_in": "r²SCAN", "starting_structure": "a guess, made by putting other elements into another crystal's structure, and relaxing or resizing it with learned potentials"}, "ground_state": {"method": "r²SCAN", "program": "dft", "energy_above_hull_meV_per_atom": 0, "magnetic_order": "none"}, "notes_on_the_results": {"notes": ["By Löwdin's projections, Nb1's d orbitals hold 4.42 electrons, and dxy + dx²−y² − (dxz + dyz)/2 − dz² is −0.14, with z along the axis of Vzz; Nb2's d orbitals hold 4.52 electrons, and dxy + dx²−y² − (dxz + dyz)/2 − dz² is −0.03, with z along the axis of Vzz; Nb3's d orbitals hold 4.29 electrons, and dxy + dx²−y² − (dxz + dyz)/2 − dz² is +0.06, with z along the axis of Vzz. These counts move charge from anions to cations, so they compare only between sites with like neighbours, and to about 0.03 electron. A positive imbalance makes Vzz more positive, but uneven p orbitals, which aren't counted, often outweigh it.", "At Si and C, a coarser mesh of k-points may change the gradient by up to a quarter, or by 0.04 × 10²¹ V/m² where it is small."]}, "run_times": {"this_property": ["r²SCAN single point with electric field gradients, 2 runs (17 atoms): 8 s (490 k-points) and 9 s (768 k-points) on 16 vCPUs (AMD EPYC).", "r²SCAN single point (17 atoms, 490 k-points): 11 s on 16 vCPUs (AMD EPYC).", "Together these used 7.5 vCPU-minutes."]}}